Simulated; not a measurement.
{"formula": "Ta2NbWCo2", "space_group": "Fmm2", "property": "relaxed structure and formation energy", "method": {"name": "r²SCAN", "program": "dft", "known_error": "On alloys and other crystals with few anions or none in our tests, it missed measured formation enthalpies by 0.05 eV per atom and volumes by 1.5% on average. Its competing phases and elements may have used any of our builds. Put on one zero, their energies agreed within 0.13 meV per atom in nine of ten, but about one magnetic run in fifty ended in another state."}, "notes": ["A learned potential took the relaxation's first steps, and DFT finished it. No distortion of lower symmetry was looked for, except any that an order of spins or orbitals brings, so the crystal may be unstable against one.", "The values with spin–orbit coupling rest on a further run, with no atom moved. All the others leave it out.", "The hull is built from a list of measured and predicted phases of these elements, in the same method. Most of those were relaxed by a learned potential and then loosely by DFT, which in a few left the potential's cell as it was.", "In our tests the cohesive energies of 22 transition metals missed by 0.4 eV per atom on average, and a compound carries its elements' errors in proportion.", "The states at the Fermi level are averaged over about 0.1 eV.", "Our list of phases has no other structure of this formula, so none was compared.", "r²SCAN puts the magnetic metals Cr, Fe and Co too low in energy beside many of their compounds, so one that has been made can seem unstable, most of all where that element is among its competing phases. In our tests, the formation energies of CoSb, Co₂P, Zr₂Co, HfCo₂, FeGe, FeSi and Cr₃Si lay about 0.1 to 0.2 eV per atom above measured ones, but those of Pt's alloys with Cr or Fe (CrPt₃, FePt, FePt₃ and Fe₃Pt) lay about as far below."], "structure": {"cell": {"a": 4.911, "b": 8.613, "c": 8.491}, "sites": [["Ta", "8c", 0, 0.1611, 0], ["Nb", "4a", 0, 0, 0.3416], ["W", "4a", 0, 0, 0.6612], ["Co", "8b", 0.25, 0.25, 0.2495]], "relaxed_in": "r²SCAN", "before_relaxation": {"source": "a calculated one, made by putting other elements into a structure from the Materials Project or the Crystallography Open Database and relaxing it with the learned potential PET-OMat", "space_group": "Fmm2", "cell": {"a": 4.932, "b": 8.697, "c": 8.522}, "sites": [["Ta", "8c", 0, 0.1605, 0], ["Nb", "4a", 0, 0, 0.3427], ["W", "4a", 0, 0, 0.6614], ["Co", "8b", 0.25, 0.25, 0.2488]]}}, "values": {"formation_energy_eV_per_atom": -0.083, "energy_above_hull_meV_per_atom": 74, "cohesive_energy_eV_per_atom": 6.71, "band_gap_eV": 0.0, "states_at_fermi_level_per_eV_per_atom": 0.79, "unenhanced_sommerfeld_coefficient_mJ_per_K2_per_mol_of_atoms": 1.86, "density_g_per_cm3": 13.99, "volume_Å3_per_atom": 14.96, "magnetic_order": "none", "formation_energy_with_spin_orbit_eV_per_atom": -0.089, "band_gap_with_spin_orbit_eV": 0.0, "states_at_fermi_level_with_spin_orbit_per_eV_per_atom": 0.75, "dimensions_of_bonding": 3, "is_polar": true, "nearest_neighbours_Å": {"Co–Co": 2.46, "Ta–Co": 2.57, "W–Co": 2.59, "Nb–Co": 2.6}, "neighbours": {"Ta": "4 Co at 2.57 Å, 3 Ta (1 at 2.78 and 2 at 2.89 Å), 4 Nb (2 at 3.12, 1 at 3.21 and 1 at 3.22 Å) and 4 W (2 at 3.13, 1 at 3.19 and 1 at 3.22 Å)", "Nb": "4 Co at 2.60 Å, 3 W (1 at 2.71 and 2 at 2.89 Å) and 8 Ta (4 at 3.12, 2 at 3.21 and 2 at 3.22 Å)", "W": "4 Co at 2.59 Å, 3 Nb (1 at 2.71 and 2 at 2.89 Å) and 8 Ta (4 at 3.13, 2 at 3.19 and 2 at 3.22 Å)", "Co": "2 Co at 2.46 Å, 4 Ta at 2.57 Å, 2 W at 2.59 Å and 2 Nb at 2.60 Å"}, "lowest_mixture_of_other_formulas": [{"formula": "TaCo", "space_group": "Pm-3m", "share_of_atoms": 0.667, "formation_energy_eV_per_atom": -0.207, "structure_is_from": "the Materials Project"}, {"formula": "NbW", "space_group": "Fd-3m", "share_of_atoms": 0.333, "formation_energy_eV_per_atom": -0.058, "structure_is_from": "OQMD"}], "energy_above_that_mixture_meV_per_atom": 74}, "notes_on_the_results": {"notes": ["The formation energy is relative to bcc Ta, bcc Nb, bcc W and ferromagnetic fcc Co (lower in r²SCAN than its usual form).", "No lower state came from starting with parallel or opposed spins."]}, "run_times": {"relaxation_and_ground_state": ["r²SCAN single point, 12 runs: from 9 s (6 atoms, 360 k-points, light settings) to 67 s (12 atoms, 180 k-points, spin-polarised, light settings) on 4 vCPUs, summing to 4.9 min.", "r²SCAN relaxation (6 atoms, 8×8×8 k-mesh, 6 steps): 9 s on 16 vCPUs (AMD EPYC).", "r²SCAN single point with band energies (6 atoms, 8×8×8 k-mesh, bands at 365 k-points): 8 s on 16 vCPUs (AMD EPYC).", "r²SCAN single point with density of states (6 atoms, 6×6×6 k-mesh, 12×12×12 k-mesh for the density of states): 32 s on 4 vCPUs (Intel Xeon).", "r²SCAN+SOC single point with density of states (6 atoms, 6×6×6 k-mesh, 12×12×12 k-mesh for the density of states): 15 s on 16 vCPUs (AMD EPYC).", "Together these used 30 vCPU-minutes."]}}